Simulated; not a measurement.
{"formula": "ZnIn2TeSe3", "space_group": "P1", "property": "point defect", "of": {"defect": "Ho on In's site", "site": ["In", "1a", 0.2588, 0.7745, 0.5139]}, "method": {"name": "r²SCAN+rVV10 supercell at one k-point, searched from several starting structures in PBEsol, corrected for its size, and set against HSE06's band edges, with the 4f electrons of Ho held in the core, as many as Ho³⁺ has", "program": "VASP 6.6.1, with our DFT code for the band edges and the permittivity, and pydefect 0.10.1 for the correction", "known_error": "This sort of defect wasn't checked systematically, but donors' levels deeper than 0.1 eV were 0.4 eV from measured ones on average, and anion vacancies' 0.6 eV; any level at which the 4f shell of Ho gains or loses an electron is missing, and so is any charge that needs one, and localised holes were up to 0.8 eV too deep; formation energies were 0.5 eV off for Schottky and Frenkel pairs, nearly all in halides, and a like calculation of neutral oxygen vacancies was 0.8 eV off."}, "notes": ["Charges from +4 to −2 were calculated, in a supercell of 49 atoms whose images lie 11.0 Å apart. There, at one mean-value k-point, away from Γ, VASP relaxed 25 defect structures with PBEsol, and then, with r²SCAN+rVV10, the best at each charge that the defect held. A relaxation stops, often at its first step in the second functional, once it is predicted to gain under 4 meV more in the first or 8 meV in the second, and that gain is counted. One that runs out of steps may have up to 50 meV left. The size correction (after Kumagai and Oba) uses a static permittivity of 10.3 to 11.1 by axis. Of two sites it is on the one that is lowest at a charge of 0, by 0.01 eV in PBEsol. Its other charges were started only there, and on another site its levels may differ.", "The 4f electrons of Ho are held in the core, so any band edge, level or trapping that they would bring is left out.", "An electron that might trap itself beside it wasn't sought. Only the nearest neighbours are listed, so longer bonds may be left out.", "The remaining notes are on the crystal's structure and ground state.", "The gap in r²SCAN+rVV10 is typically 20 to 30% too narrow, by our tests."], "caution": "Some of these results are doubtful; see the notes after them.", "values": {"host_band_gap_eV": 1.66, "stable_charges": [1, 0], "transition_levels": [{"charges": "+1/0", "above_valence_band_eV": 0.2, "below_conduction_band_eV": 1.46, "kind": "hole localised at the defect"}], "formation_energy_with_fermi_level_at_valence_band_top_eV": {"+1": 1.27, "0": 1.47, "-1": 3.7, "-2": 5.3}, "formation_energy_with_fermi_level_in_mid_gap_eV": 1.47, "growth_for_these_energies": {"favours_the_defect": "most", "chemical_potentials_from_elements_at_0_K_eV": {"Ho": -4.24, "In": -0.52}, "in_equilibrium_with": ["the phases into which the crystal would decompose, in its place", "solid ZnIn₂Se₄ from the Materials Project", "solid Ho₂Se₃ from the Materials Project", "solid ZnSe from the Materials Project"]}, "unpaired_electrons_outside_4f_shells": {"+1": 1, "0": 0}, "capture_of_a_carrier": {"charge_before": 1, "captures": "electron", "zero_phonon_line_eV": 1.45, "relaxation_energy_eV": 0.81, "mean_phonon_energy_meV": null, "huang_rhys_factor": null, "classical_barrier_to_nonradiative_capture_eV": null, "emission_peak_if_radiative_eV": 0.64, "emission_width_at_300_K_eV": 0.49}}, "structure": {"cell": {"a": 5.817, "b": 5.836, "c": 7.105, "alpha": 113.3, "beta": 113.18, "gamma": 90.82}, "sites": [["Zn", "1a", 0, 0, 0], ["In", "1a", 0.2588, 0.7745, 0.5139], ["In", "1a", 0.4881, 0.5154, 0.0026], ["Te", "1a", 0.8619, 0.3536, 0.2822], ["Se", "1a", 0.0892, 0.1414, 0.7466], ["Se", "1a", 0.385, 0.9214, 0.26], ["Se", "1a", 0.6464, 0.6243, 0.7455]], "relaxed_in": "r²SCAN+rVV10", "starting_structure": "a calculated one from the Open Quantum Materials Database"}, "ground_state": {"method": "r²SCAN+rVV10", "program": "our DFT code", "energy_above_hull_meV_per_atom": 9, "magnetic_order": "none"}, "notes_on_the_results": {"notes": ["Aligned by the mean electrostatic potential, HSE06's valence-band top lies 0.23 eV below r²SCAN+rVV10's, and its conduction-band bottom 0.20 eV above r²SCAN+rVV10's, whose gap is 1.23 eV with the supercell's settings. These values leave out spin–orbit coupling, which narrows the ground state's gap by 0.10 eV. Unless it is said below, a deep level stays put while those edges move, so its depth changes by that edge's shift.", "At the level (+1/0) the hole is localised on a single Te (one with 1 Ho, 1 In and 1 Zn neighbours). Its energy is taken from the orbital that it empties, in the distorted cell with that orbital filled, since r²SCAN would spread it out, and moves with the valence-band top from r²SCAN to HSE06. No negative state was found to be stable in the gap (though the crossing (0/−2) lies only 0.26 eV inside the conduction band).", "At a charge of 0, it has 3 Se at 2.70 to 2.73 Å and 1 Te at 2.93 Å, where In had 3 Se at 2.61 Å and 1 Te at 2.78 Å. At a charge of +1 the defect has the localised hole. 59% of its orbital is on one Te, with 19% on one Se nearby. The Te's bond to Zn, of 2.63 Å, hardly changes, its bond to In, of 2.76 Å, lengthens by 0.01 Å, and its bond to Ho, of 2.93 Å, lengthens by 1.27 Å. The Te moves 0.22 Å relative to those neighbours.", "At a charge of −2 it or the atoms near it can rearrange, but the best such structure that was found misses being stable by 0.51 eV where it comes nearest: it has 4 Se at 2.72 to 2.83 Å and 1 Te at 3.10 Å, where In had 3 Se at 2.61 Å and 1 Te at 2.78 Å, and lies 0.7 Å off the site, and one Se atom has moved 1.1 Å towards the defect's site.", "These energies put the crystal 9 meV per atom above its competing phases of other formulas, which is within the functional's error, so it is taken as level with them, which narrows the chemical potentials' range or fixes them.", "At a charge of +1 the defect can capture an electron from the conduction-band bottom, which frees 1.45 eV. The atoms then rearrange, by 24.7 amu^½ Å in mass-weighted distance, and give 0.81 eV to phonons, so the emission peaks at 0.64 eV. Of that relaxation, 0.07 eV is the correction for the cell's size, mostly for the ions' polarisation beyond it. The motion and its forces are only those within the cell. An atom moves by 1.5 Å or more, so that distance is too long if a like site lies nearer. By the forces that set off that motion, the phonons' mean energy is 10 meV, and so the Huang–Rhys factor is 83. That makes the band 0.21 eV wide at half its height in the cold, and 0.49 eV at 300 K. The two states' parabolas cross 0.13 eV up, which is the classical barrier to capture without light. Any error in HSE06's gap passes into these energies. One pair of parabolas doesn't describe so long a move, so the phonons' energy, the Huang–Rhys factor and the barrier can't be trusted. This isn't the light of a transition within Ho's own d or f shells, which wasn't calculated. In our tests in GaN, this method's emission peaks were 0.15 to 0.9 eV too low.", "With the Fermi level at the valence-band top, the formation energy is 3.01 eV at a charge of +2. By these runs that charge is never stable, and in a larger cell the defect may not keep it."]}, "run_times": {"this_property": ["Our DFT code, r²SCAN single point (7 atoms, 4×4×4 k-mesh): 17 s on 4 vCPUs (AMD EPYC).", "Our DFT code, r²SCAN single point (7 atoms, 240 k-points): 18 s on 16 vCPUs (AMD EPYC).", "Our DFT code, r²SCAN single point with band energies (7 atoms, 4×4×4 k-mesh, bands at 196 k-points): 18 s on 16 vCPUs (AMD EPYC).", "Our DFT code, r²SCAN single point with band energies (7 atoms, 4×4×4 k-mesh, bands at 7 k-points): 17 s on 4 vCPUs (AMD EPYC).", "Our DFT code, HSE06 single point with band energies (7 atoms, 100 k-points, bands at 2 k-points): 4.0 min on 16 vCPUs (AMD EPYC).", "Our DFT code, r²SCAN single point with band energies (7 atoms, 100 k-points, bands at 4 k-points): 18 s on 4 vCPUs (AMD EPYC).", "Our DFT code, r²SCAN DFPT Γ-point phonons, permittivity and Born charges with their ground state (7 atoms, 150 k-points, 648-point k-mesh for the density and further k-points of its own for the field's response): 4.7 min on 16 vCPUs (AMD EPYC).", "pydefect, finite-size charge corrections, 25 runs: 2 to 4 s each on 4 vCPUs, summing to 56 s.", "Its runs, timed or not, include those on the perfect crystal, and any on an element, but not those behind its hull of competing phases."]}}